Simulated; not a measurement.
{"property": "core-level binding energies and their shifts (XPS)", "surface": "bare Al(111)", "species": "AlMe2Cl (chlorodimethylaluminium), adsorbed whole. Its Cl is bonded to 1 Al of the surface.", "structure_from": "r²SCAN+rVV10 in our DFT code relaxed it, after a search with a learned potential. It's the lowest structure found in which the adsorbate stays whole, and its reactions, which may lead lower, weren't searched for. In that functional it lies at -0.91 eV from the clean slab and the free adsorbate.", "series": ["Core levels after adsorption of the methylaluminium chlorides on bare Al(111), changing the number of Cl", "Core levels after adsorption of compounds of Al on bare Al(111), changing the ligands", "Core levels after adsorption of AlMe2Cl on the close-packed faces of bare metals, changing the metal"], "slab": "The slab was cut from the bulk crystal, with 4 atomic layers. The lowest 2 are held at the bulk's places. Here its cell has 65 Al, 2 C, 6 H and Cl in all, on 1.10 nm², which makes 0.91 of the added species per nm².", "definition": "A binding energy is the energy that takes one electron out of that atom's core shell, with the other electrons relaxed and the nuclei held, as in the main line of an X-ray photoelectron spectrum (XPS). It counts from the Fermi level. For a shift from a gas, the clean face's work function is added. A shift is this line less the other, so that a positive one is a higher binding energy. Its initial-state part is the change in the depth of the shell's Kohn–Sham level without a hole, and its final-state part is the rest, which is negative where the hole is better screened. Satellites, multiplets and vibrations are left out.", "method": "Plane-wave PAW DFT in VASP 6.6.1, in r²SCAN, RPBE and PBEsol, all on that one structure, with a cutoff of 450 eV, real-space projectors, Gaussian smearing of 0.15 eV, a Γ-centred 3×3 mesh, and the Coulomb kernel cut off across the vacuum. The PAW files are Al_GW, C, H and Cl_GW. Each energy is the difference of two self-consistent total energies, with and without the hole (ΔSCF). The hole is spherical and has no spin, and the rest of the core is frozen. The runs have no spin. The electron goes to the Fermi level. Our own classical correction, for a charge and its mirror image with the calculated dipole, takes out the repulsion of the hole's periodic images. Charges are Bader's, from critic2, and count the hole's own. They're only a rough guide to a shift, since a hole makes its atom's basin swell, and the border between two atoms of one element moves easily. So a species' gain of Bader electrons overstates what the hole draws from the slab, most of all where its atom is bonded to the surface. A bond here is a distance within about 0.4 Å of the sum of two covalent radii.", "scale": "The calculation gives only differences, so each functional is made to match one measured line of each element, which no shift depends on: Al 2p3/2 at 72.7 eV from the Fermi level in aluminium (as given by Preobrajenski et al., 2021); Cl 2p3/2 at 207.39 eV in HCl gas (as given by Beach, 1985); C 1s at 290.84 eV in CH4 gas (as given by Wang and Chong, 2025).", "known_errors": "Our lab check was on faces of metals, clean and with atoms or small molecules. r²SCAN missed 19 measured shifts of the substrate's own top atoms by 0.07 eV on average, or 20% of their mean size (RPBE by 0.06 eV and PBEsol by 0.06 eV), and by 0.1 at most, and had the right sign in 15 of the 15 of 0.2 eV or more. It missed 34 binding energies by 0.20 eV on average, or 0.05% (RPBE by 0.26 eV and PBEsol by 0.27 eV), and by 0.7 at most. In a change of those from one species or surface to another it missed by 0.29 eV, or 23% of the changes' mean size. That met our own marks. It had no case like this one, with such a species on this sort of substrate, so these values' errors may be larger. On the molecules by which we chose the PAW files, r²SCAN's shifts differed on average from those of all-electron PySCF, whose whole core relaxes, by 0.15 eV for Al (6%; 6 molecules; 0.09 eV in the final-state part alone), 0.09 eV for Cl (3%; 7 molecules; 0.03 eV in the final-state part alone) and 0.05 eV for C (1%; 10 molecules; 0.03 eV in the final-state part alone). In tests on Al, Cu or Ru, a line moved by 0.02 eV on average and 0.07 at most with the holes twice as far apart, at the same coverage (6 holes, in PBEsol); by 0.01 eV on average and 0.02 at most with a finer k-mesh (6 holes, in PBEsol); by 0.04 eV on average and 0.14 at most with a cutoff of 600 eV and exact projectors (6 holes, in r²SCAN). At the top of a tall species the holes' distance moved one by 0.11 eV. No thicker slab of a metal was tested. No shift of a surface species from a free molecule was checked against measurements, and such a one also has the error of the face's vacuum level. The lines are for this coverage, and include the field of the species in the other cells. In three PBEsol tests outside metals, a quarter of the coverage moved a line by 0.14 to 0.37 eV, or 14 to 27% of the species' change to the vacuum level. A line also depends on its structure: bonds 0.02 Å shorter moved one molecule's Hf 4f by 0.22 eV.", "substrate": {"about": "Its own lines are of a hole in a supercell of 64 atoms of the bulk crystal, at the slab's calculated lattice. The scales' crystals have lattices of their own, so even a pure metal's line can differ a little from the one that sets its scale.", "binding_energy_eV": {"Al 2p3/2": {"r²SCAN": 72.65, "RPBE": 72.64, "PBEsol": 72.64}}, "clean_face's_work_function_eV": {"r²SCAN": 4.07, "RPBE": 3.97, "PBEsol": 4.1}, "work_function_with_the_species_in_r²SCAN_eV": 4.27}, "lines": [{"line": "Al 2p3/2", "atom": "Al1", "which_is": "Al in AlMe2Cl, bonded to 2 C and Cl", "atoms_like_it_with_itself": 1, "bond_lengths_ang": {"C": [1.97, 1.97], "Cl": [2.3]}, "height_over_the_clean_face's_outermost_heavy_atom_ang": 2.6, "binding_energy_eV": {"r²SCAN": 72.94, "RPBE": 72.94, "PBEsol": 72.92}, "shifts": [{"from": "the substrate's own line", "eV": {"r²SCAN": 0.29, "RPBE": 0.29, "PBEsol": 0.27}, "initial-state_part_in_r²SCAN_eV": -0.48, "final-state_part_in_r²SCAN_eV": 0.77}, {"from": "free AlMe2Cl's Al bonded to 2 C and Cl", "eV": {"r²SCAN": -3.45, "RPBE": -3.43, "PBEsol": -3.35}, "initial-state_part_in_r²SCAN_eV": -0.4, "final-state_part_in_r²SCAN_eV": -3.05}], "in_r²SCAN": {"bader_charge_without_and_with_the_hole_e": [1.97, 1.33], "species'_gain_of_bader_electrons_with_the_hole": 1.21, "correction_for_the_hole's_images_already_included_eV": -0.02}}, {"line": "Cl 2p3/2", "atom": "Cl2", "which_is": "Cl in AlMe2Cl, bonded to Al, and to Al of the surface", "atoms_like_it_with_itself": 1, "bond_lengths_ang": {"Al": [2.3], "surface Al": [2.43]}, "height_over_the_clean_face's_outermost_heavy_atom_ang": 2.7, "binding_energy_eV": {"r²SCAN": 199.25, "RPBE": 199.23, "PBEsol": 199.27}, "shifts": [{"from": "free AlMe2Cl's Cl bonded to Al", "eV": {"r²SCAN": -2.03, "RPBE": -2.09, "PBEsol": -2.0}, "initial-state_part_in_r²SCAN_eV": 0.67, "final-state_part_in_r²SCAN_eV": -2.7}], "in_r²SCAN": {"bader_charge_without_and_with_the_hole_e": [-0.89, -0.17], "species'_gain_of_bader_electrons_with_the_hole": 0.56, "correction_for_the_hole's_images_already_included_eV": -0.03}}, {"line": "C 1s", "atom": "C3", "which_is": "C in AlMe2Cl, bonded to 3 H and Al", "atoms_like_it_with_itself": 2, "bond_lengths_ang": {"H": [1.09, 1.09, 1.1], "Al": [1.97]}, "height_over_the_clean_face's_outermost_heavy_atom_ang": 3.5, "binding_energy_eV": {"r²SCAN": 283.32, "RPBE": 283.37, "PBEsol": 283.41}, "shifts": [{"from": "free AlMe2Cl's C bonded to 3 H and Al", "eV": {"r²SCAN": -2.52, "RPBE": -2.55, "PBEsol": -2.49}, "initial-state_part_in_r²SCAN_eV": -0.33, "final-state_part_in_r²SCAN_eV": -2.19}], "in_r²SCAN": {"bader_charge_without_and_with_the_hole_e": [-0.71, -1.38], "species'_gain_of_bader_electrons_with_the_hole": 0.59, "correction_for_the_hole's_images_already_included_eV": -0.1}}, {"line": "Al 2p3/2", "atom": "Al4", "which_is": "surface Al bonded to 9 Al, and to Cl of the species", "atoms_like_it_with_itself": 1, "bond_lengths_ang": {"Al": "2.82 to 3.01", "species Cl": [2.43]}, "height_over_the_clean_face's_outermost_heavy_atom_ang": 0.3, "binding_energy_eV": {"r²SCAN": 73.12, "RPBE": 73.13, "PBEsol": 73.13}, "shifts": [{"from": "the substrate's own line", "eV": {"r²SCAN": 0.47, "RPBE": 0.49, "PBEsol": 0.48}, "initial-state_part_in_r²SCAN_eV": 0.51, "final-state_part_in_r²SCAN_eV": -0.04}], "in_r²SCAN": {"bader_charge_without_and_with_the_hole_e": [0.51, -0.72], "correction_for_the_hole's_images_already_included_eV": 0.0}}], "agreement_of_the_functionals": {"shifts_whose_sign_they_agree_on": 5, "shifts_whose_sign_they_disagree_on": 0, "their_mean_span": "0.06 eV, or 3% of the shifts' mean size"}, "clean_face's_top_atoms'_binding_energies_in_r²SCAN_eV": ["Al bonded to 9 Al, 0.0 Å deep: 72.58", "Al bonded to 12 Al, 2.3 Å deep: 72.63"], "structure": {"about": "In Å, with z along the outward normal. The atoms with lines are numbered, and the rest of the species and the slab's nearest atoms follow.", "cell_ang": [[11.281, 0.0, 0.0], [-5.641, 9.77, 0.0], [0.0, 0.0, 22.0]], "atoms": ["Al1 0.00 0.00 0.00", "Cl2 -1.98 1.16 0.07", "C3 -0.34 -1.75 0.83", "Al4 -1.93 1.13 -2.36", "C 1.36 1.16 0.82", "H 1.15 1.18 1.90", "H 1.35 2.19 0.47", "H 2.37 0.77 0.69", "H 0.49 -2.44 0.69", "H -1.25 -2.25 0.48", "H -0.46 -1.58 1.91", "Al -4.74 1.11 -2.63", "Al -3.32 3.57 -2.63", "Al -3.31 -1.33 -2.63", "Al -0.49 3.55 -2.63", "Al 0.93 1.09 -2.55", "Al -0.47 -1.33 -2.55", "Al -3.29 1.91 -4.92", "Al -0.50 1.90 -4.89", "Al -1.88 -0.50 -4.89", "Al -8.95 3.55 -2.60", "Al -7.53 5.99 -2.60", "Al -7.54 1.10 -2.60", "Al -4.71 6.00 -2.60"]}, "run_times": ["the ground state of a slab in VASP, in PBEsol and then RPBE and then r²SCAN (74 atoms): 478 s on 16 vCPUs (AMD EPYC).", "a core hole of a slab in VASP, in PBEsol and then RPBE and then r²SCAN, 4 runs (74 atoms): 313 to 504 s each on 16 vCPUs (Intel Xeon)."]}